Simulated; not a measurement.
{"formula": "Ba2RhF8", "space_group": "C2/m", "property": "effective masses", "method": {"name": "r²SCAN without spin–orbit coupling or phonons, as the bare bands' conductivity masses, averaged over each edge's carriers at 300 K", "program": "The DFT code and BoltzTraP2 26.3.1", "known_error": "We have no test on magnets or on bands as narrow as its electrons' and holes', whose masses depend strongly on the functional, and whose real carriers often hop as small polarons."}, "notes": ["A carrier's mass is the harmonic mean over directions.", "The distance to the next band is the least at one k-point, among the states within 0.1 eV of the edge.", "The moments are held in their order, which a real crystal may have lost at 300 K. Another order, even of nearly the same energy, can halve or double a heavy mass.", "Values are capped at 50 mₑ. A heavier mass is only rough, and the interpolation's noise can make it far too light.", "The remaining notes are on the crystal's structure and ground state.", "r²SCAN can choose the wrong magnetic order, or give one to a crystal that really has none."], "caution": "Some of these results are doubtful; see the notes after them.", "structure": {"cell": {"a": 10.653, "b": 7.985, "c": 4.927, "beta": 109.97}, "sites": [["Ba", "4i", 0.3349, 0, 0.639], ["Rh", "2a", 0, 0, 0], ["F", "4i", 0.1084, 0, 0.7682], ["F", "4i", 0.4103, 0, 0.1931], ["F", "8j", 0.1172, 0.1687, 0.2414]], "relaxed_in": "r²SCAN", "starting_structure": "a calculated one from the Alexandria database"}, "values": {"electron_mass_mₑ": "over 50", "electron_masses_by_direction_mₑ": {"along a": 46, "along b": "over 50", "normal to the ab plane": "over 50"}, "electron_density_of_states_mass_mₑ": 19, "effective_density_of_conduction_states_at_300_K_per_cm3": 2.1e+21, "distance_to_the_next_conduction_band_of_its_spin_eV": 1.89, "hole_mass_mₑ": "over 50", "hole_masses_by_direction_mₑ": {"at 8° from a": "over 50", "along b": "over 50", "at 8° from the normal to the ab plane": "over 50"}, "hole_density_of_states_mass_mₑ": 26, "effective_density_of_valence_states_at_300_K_per_cm3": 3.3e+21, "distance_to_the_next_valence_band_of_its_spin_eV": 0.29}, "ground_state": {"method": "r²SCAN", "program": "dft", "energy_above_hull_meV_per_atom": 52, "magnetic_order": "antiferromagnetic"}, "notes_on_the_results": {"notes": ["Electrons: 46.2 mₑ along a, 80 along b and 10000 normal to the ab plane, with a harmonic mean of 88. Their density-of-states mass, with all bands and valleys, is 19.2 mₑ. At the edge's own wavevector, the next band of its spin lies 2.10 eV higher. Among the states within 0.1 eV of the edge, that vertical distance falls to about 1.89 eV.", "Holes: 150 mₑ at 8° from a, 530 along b and 560 at 8° from the normal to the ab plane, with a harmonic mean of 290. Their density-of-states mass, with all bands and valleys, is 26.1 mₑ. At the edge's own wavevector, the next band of its spin lies 0.32 eV lower. Among the states within 0.1 eV of the edge, that vertical distance falls to about 0.29 eV.", "The gap of these bands, 0.47 eV, is well under HSE06's, 2.35, so their edges may be other states than the real ones, or have other shapes.", "The magnetic cell is twice as large as the crystal's primitive cell. That folds the bands, so the next band can be the same one, brought from another wavevector.", "The remaining notes are on the crystal's structure and ground state.", "Without a U, the gap in r²SCAN of a compound with moments on an open d shell can be several times too narrow.", "The ground state leaves out spin–orbit coupling, which is strong on Rh, and can change or remove the moments, and with them the order and any gap."]}, "run_times": {"this_property": ["r²SCAN single point with band energies, 5 runs (22 atoms, 128 k-points, spin-polarised): from 18 s (bands at 1 k-point) to 92 s (bands at 320 k-points) on 16 vCPUs (AMD EPYC), summing to 4.3 min.", "BoltzTraP2, band interpolation and Boltzmann transport (22 atoms, 8 bands, 44 irreducible k-points): 4 s on 4 vCPUs (AMD EPYC).", "Together these used 69 vCPU-minutes."]}}